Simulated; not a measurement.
{"formula": "Na4RuH6", "space_group": "R-3c", "property": "electric field gradients and quadrupole couplings", "method": {"name": "r²SCAN", "program": "dft", "known_error": "In our tests on 74 crystals, 83 quadrupole couplings of various elements lay typically 10% from the measured ones, and within 25% four times in five, though small ones can be far off."}, "notes": ["The gradients are for atoms at rest. Vzz is the tensor's principal value of largest size. A coupling is the size of eQVzz/h, for the isotope's tabulated quadrupole moment Q (Stone, IAEA, INDC(NDS)-0833, 2021). A site's number counts its element's sites in the structure's order.", "Our tests had no ²H.", "The remaining notes are on the crystal's structure and ground state.", "The gap in r²SCAN is typically 20 to 30% too narrow, by our tests."], "structure": {"cell": {"a": 9.044, "c": 11.267}, "sites": [["Na", "6a", 0, 0, 0.25], ["Na", "18e", 0.3803, 0, 0.25], ["Ru", "6b", 0, 0, 0], ["H", "36f", 0.0307, 0.1705, 0.4115]], "relaxed_in": "r²SCAN", "starting_structure": "a calculated one from the Materials Project"}, "values": {"sites": {"Na1": {"Vzz_1e21_V_per_m2": -3.64, "asymmetry": 0.0, "Vzz_axis": "along c", "isotope": "23Na", "quadrupole_coupling_size_MHz": 9.15, "highest_NQR_line_MHz": 4.58}, "Na2": {"Vzz_1e21_V_per_m2": -2.46, "asymmetry": 0.17, "Vzz_axis": "at 23° to the line to its nearest atom, an H", "isotope": "23Na", "quadrupole_coupling_size_MHz": 6.17, "highest_NQR_line_MHz": 3.1}, "Ru": {"Vzz_1e21_V_per_m2": 1.04, "asymmetry": 0.0, "isotope": "101Ru", "quadrupole_coupling_size_MHz": 11.6, "highest_NQR_line_MHz": 3.47}, "H": {"Vzz_1e21_V_per_m2": 0.83, "asymmetry": 0.08, "isotope": "2H", "quadrupole_coupling_size_MHz": 0.058, "highest_NQR_line_MHz": 0.044}}}, "ground_state": {"method": "r²SCAN", "program": "dft", "energy_above_hull_meV_per_atom": 0, "magnetic_order": "none"}, "run_times": {"this_property": ["r²SCAN single point with electric field gradients (22 atoms, 128 k-points): 8 s on 4 vCPUs (AMD EPYC)."]}}